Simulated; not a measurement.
{"formula": "Al(OH)2Br·2H2O", "space_group": "C2/c", "property": "surface energy and band edges", "of": {"face": "(1 1 0)", "termination": "H, with Br at 0.41 Å beneath it as cut"}, "method": {"name": "r²SCAN+rVV10 on a slab, with HSE06 for the band edges that are marked so", "program": "dft", "known_error": "In our tests on ten faces, ionisation energies were on average 0.4 eV off in HSE06 and 0.8 in r²SCAN, and up to 1.1 and 1.7 too low (MgO), and seven faces' affinities 0.3 and 0.4 eV off on average, and up to 0.9 and 1.2; the surface energy is untested."}, "notes": ["The band edges are the crystal's own, and leave out the face's states in the gap.", "Layers, chains or molecules can stay where the learned potential left them, with forces under the limit, so the outer atoms' moves are unsure.", "The slab is bare and stoichiometric. A learned potential (PET-OMat) chose its cut and starting positions, from which r²SCAN+rVV10 relaxed it, with its middle held. A reconstruction may have been missed.", "The remaining notes are on the crystal's structure and ground state.", "The gap in r²SCAN+rVV10 is typically 20 to 30% too narrow, by our tests."], "structure": {"cell": {"a": 9.068, "b": 13.168, "c": 5.142, "beta": 122.93}, "sites": [["Al", "4e", 0, 0.0502, 0.25], ["O", "8f", 0.1312, 0.0403, 0.6764], ["O", "8f", 0.1448, 0.1639, 0.2708], ["H", "8f", 0.0902, 0.2162, 0.1094], ["H", "8f", 0.2386, 0.0741, 0.8271], ["H", "8f", 0.2576, 0.1493, 0.2962], ["Br", "4e", 0, 0.6553, 0.25]], "relaxed_in": "r²SCAN+rVV10", "starting_structure": "a measured one from the Crystallography Open Database", "slab": {"atoms": 72, "thickness_A": 19.8, "surface_cell": {"a": 5.14, "b": 7.99, "gamma": 72.0}}}, "values": {"surface_energy_J_per_m2": 0.22, "ionisation_energy_eV": 7.87, "electron_affinity_eV": 2.42, "ionisation_energy_hse06_eV": 8.38, "electron_affinity_hse06_eV": 2.08, "gap_at_face_eV": 4.91, "filled_surface_states_above_valence_top_eV": 0.53, "tensile_surface_stress_averaged_over_directions_N_per_m": 0.6, "outer_atoms_move_out_from_slab_middle_A": {"H": -0.56}}, "ground_state": {"method": "r²SCAN+rVV10", "program": "dft", "energy_above_hull_meV_per_atom": 3, "magnetic_order": "none"}, "notes_on_the_results": {"notes": ["The cut breaks only long contacts and hydrogen bonds, 5.1 H–Br (2.34 Å) and 5.1 H···Br (2.43 Å) per nm², for the two new faces together."]}, "run_times": {"this_property": ["The learned potential PET-OMat, first guess at the structure, which DFT may not use (24 atoms): 8 s on 4 vCPUs (AMD EPYC).", "The learned potential PET-OMat, screening and relaxations of candidate slabs, 3 runs (at most 128 atoms): from 3.0 min (1 face) to 15 min (14 faces) on 16 vCPUs (AMD EPYC), summing to 22 min.", "r²SCAN+rVV10 relaxation in a fixed cell, 6 runs (cell with vacuum): from 22 s (48 atoms, 12 k-points, 5 steps) to 64 s (72 atoms, 8 k-points, 7 steps) on 16 vCPUs, summing to 4.2 min.", "r²SCAN+rVV10 single point, 9 runs (cell with vacuum): from 4 s (48 atoms, 6 k-points) to 42 s (120 atoms, 8 k-points) on 16 vCPUs, summing to 2.6 min.", "r²SCAN+rVV10 single point, 3 runs (24 atoms): from 13 s to 21 s (both of those: 48 k-points) on 4 vCPUs (Intel Xeon), summing to 48 s.", "r²SCAN+rVV10 single point with band energies, 3 runs (cell with vacuum): from 45 s (72 atoms, 12 k-points, bands at 29 k-points) to 1.8 min (120 atoms, 8 k-points, bands at 18 k-points) on 16 vCPUs (Intel Xeon), summing to 3.3 min.", "r²SCAN+rVV10 single point with band energies, 2 runs (24 atoms, bands at 1 k-point): 8 s (24 k-points) and 9 s (36 k-points) on 4 vCPUs (Intel Xeon).", "HSE06 single point with band energies (24 atoms, 24 k-points, bands at 3 k-points): 6 s on 16 vCPUs (AMD EPYC).", "HSE06 single point, 3 runs (cell with vacuum): from 44 s (48 atoms, 6 k-points) to 64 s (72 atoms, 3 k-points) on 16 vCPUs (Intel Xeon), summing to 2.6 min.", "Together these used 9.4 vCPU-hours.", "These runs were for 3 cuts of its faces together."]}}